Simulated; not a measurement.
{"formula": "MoPt9Sn2", "space_group": "P4/mmm", "property": "magnetic ordering temperature, exchange couplings and magnons", "method": {"name": "r²SCAN linear response, with a classical Monte Carlo", "program": "The DFT code and UppASD 6.0.2"}, "notes": ["The spins are turned slightly, with all the electrons free to relax, and the energy is mapped on E = −Σ J e·e over pairs of unit vectors, so a positive J favours parallel spins.", "The Curie–Weiss temperature is much rougher than an ordering temperature, and can have the wrong sign where couplings compete.", "A coupling's neighbours are the number of such pairs that an atom of its first site has, on average.", "The values leave out spin–orbit coupling.", "The remaining notes are on the crystal's structure and ground state.", "r²SCAN can give a metal moments that are too large, or that the real one lacks, and can choose the wrong order."], "caution": "Some of these results are doubtful; see the notes after them.", "values": {"curie_temperature_K": 176, "mean_field_temperature_K": 300, "curie_weiss_temperature_K": 300, "model_keeps_the_order": true, "magnon_bandwidth_meV": 151, "mean_spins_with_what_they_induce_μB": {"Mo": 1.5}, "chief_couplings": [{"pair": "Mo–Mo", "distance_Å": 3.99, "neighbours": 4, "J_meV": 11.4}, {"pair": "Mo–Mo", "distance_Å": 5.64, "neighbours": 4, "J_meV": 7.3}, {"pair": "Mo–Mo", "distance_Å": 7.98, "neighbours": 4, "J_meV": 3.9}, {"pair": "Mo–Mo", "distance_Å": 8.92, "neighbours": 8, "J_meV": 0.8}, {"pair": "Mo–Mo", "distance_Å": 11.29, "neighbours": 4, "J_meV": -3.9}, {"pair": "Mo–Mo", "distance_Å": 11.97, "neighbours": 4, "J_meV": -0.8}, {"pair": "Mo–Mo", "distance_Å": 12.62, "neighbours": 8, "J_meV": -1.0}, {"pair": "Mo–Mo", "distance_Å": 15.01, "neighbours": 16, "J_meV": 0.13}]}, "structure": {"cell": {"a": 3.991, "c": 12.065}, "sites": [["Mo", "1a", 0, 0, 0], ["Pt", "1c", 0.5, 0.5, 0], ["Pt", "2e", 0, 0.5, 0.5], ["Pt", "2h", 0.5, 0.5, 0.3292], ["Pt", "4i", 0, 0.5, 0.1583], ["Sn", "2g", 0, 0, 0.333]], "relaxed_in": "r²SCAN", "starting_structure": "a calculated one from the Alexandria database"}, "ground_state": {"method": "r²SCAN", "program": "dft", "energy_above_hull_meV_per_atom": 54, "magnetic_order": "ferromagnetic", "kind_of_order_is_decided_in_this_method": false}, "notes_on_the_results": {"notes": ["In this calculation it is a metal.", "All of one atom's couplings add up to: Mo +77.5 meV. The model fades them out between 12 and 24 Å, and each sum is of the faded ones, though the chief couplings are given whole.", "In the model this order is stable against every small turn, so no spiral, canting or other order lies lower.", "The order's stiffness depends on distant couplings, which fade out of the model between 12 and 24 Å, so the Monte Carlo's figure is rough.", "The magnons are from linear spin-wave theory without anisotropy, and the stiffness D of ħω = Dq² is 305 meV Å², the geometric mean of three principal values that run from 280 to 350. That is an exchange stiffness A of 0.95 pJ/m. But the long waves depend too much on distant couplings for that to be given as a value. The higher magnons would be broadened by the electrons' spin flips.", "The response is on a k-mesh of 486 points, with a smearing of 0.1 eV.", "A metal's distant couplings converge slowly. In our test on 142 metals of up to 16 atoms, by the force theorem, a k-mesh 1.5 times as fine, with the couplings faded out by 36 Å, changed the mean-field temperature by a median 1%. It changed those stiffnesses and magnon speeds that we would give as values by a median 3%, and one in ten by over 14%, and it reversed the order's stability against small turns in 9 of the metals.", "The remaining notes are on the crystal's structure and ground state.", "The magnetic order is undecided, since the lowest states are too close to rank with confidence."]}, "run_times": {"this_property": ["r²SCAN single point (12 atoms, 100 k-points, spin-polarised, light settings): 29 s on 4 vCPUs (Intel Xeon).", "r²SCAN single point with exchange couplings (12 atoms, 486 k-points, spin-polarised): 33 min on 8 vCPUs (Intel Xeon).", "UppASD, classical Heisenberg Monte Carlo temperature scan with the model's ground state and spin waves (1 spin and 145 couplings per cell, supercells of some thousands of spins): 3.2 min on 2 vCPUs (AMD EPYC).", "Together these used 4.5 vCPU-hours."]}}